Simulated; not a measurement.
{"formula": "SrBi2O4", "space_group": "C2/m", "property": "refractive index and optical absorption", "method": {"name": "r²SCAN+rVV10 by independent particles, moved to HSE06's gap, without excitons, local fields, phonons or spin–orbit coupling", "program": "dft", "known_error": "In our tests on 54 crystals with direct gaps over 1.2 eV, it missed the refractive index measured below the gap by 3% on average, while Abbe numbers were about a quarter too high, and absorption near the edge was often only half the measured."}, "notes": ["Local fields would lower the index and the absorption most for light polarised perpendicular to its layers. In our tests on four layered semiconductors, that index less the one within the layers was 0.2 to 0.6 too high, so a large birefringence may be half the real one, and a small one many times too small or of the wrong sign. If p, d or f levels of Bi form a band edge, spin–orbit coupling mixes them, which can brighten a weak or forbidden transition, though not one that parity forbids, and can shrink the spread between polarisations.", "The onsets share the error of HSE06's gap. In our tests on 150 semiconductors to which it gave 1 to 4 eV, HSE06 missed the measured gap by 0.3 eV on average, and was up to about 1 eV too narrow in ionic ones.", "Coordinates of k are in the reciprocal axes of the conventional cell.", "The remaining notes are on the crystal's structure and ground state.", "Without spin–orbit coupling, a wide gap in r²SCAN+rVV10 of an oxide of Bi is typically within about 10% of the measured edge of absorption.", "With spin–orbit coupling a gap in r²SCAN+rVV10 is usually too narrow, so it needn't be nearer the real one than the gap without."], "caution": "Some of these results are doubtful; see the notes after them.", "structure": {"cell": {"a": 19.22, "b": 4.328, "c": 5.991, "beta": 93.55}, "sites": [["Sr", "4i", 0.2349, 0, 0.2605], ["Bi", "4i", 0.101, 0, 0.812], ["Bi", "4i", 0.4248, 0, 0.7258], ["O", "4i", 0.0914, 0, 0.1713], ["O", "4i", 0.2056, 0, 0.8501], ["O", "4i", 0.3268, 0, 0.5764], ["O", "4i", 0.4057, 0, 0.074]], "relaxed_in": "r²SCAN+rVV10", "starting_structure": "a calculated one from the Materials Project"}, "values": {"refractive_index_at_long_wavelengths": 2.16, "electronic_permittivity": 4.65, "refractive_index_at_589_nm": 2.24, "refractive_index_at_589_nm_by_polarisation": {"at 33° from a": 2.19, "at 36° from c": 2.22, "along b": 2.31}, "birefringence_at_long_wavelengths": 0.1, "birefringence_at_589_nm": 0.124, "abbe_number": 18, "onset_of_direct_absorption_at_1_per_μm_eV": 3.98, "onset_above_band_gap_eV": 0.25, "onset_of_direct_absorption_at_10_per_μm_eV": 4.16, "direct_absorption_at_589_nm_per_μm": 0, "efficiency_of_an_ideal_solar_cell_0.5_μm_thick_by_direct_absorption_percent": 0.1}, "ground_state": {"method": "r²SCAN+rVV10", "program": "dft", "energy_above_hull_meV_per_atom": 0, "magnetic_order": "none"}, "notes_on_the_results": {"notes": ["Every transition is moved up by 0.66 eV, which makes the least direct gap 3.84 eV, as in HSE06. The band gap in HSE06 is 3.73 eV, and without phonons nothing is absorbed between the two.", "The transition across r²SCAN+rVV10's least direct gap, at a point near k = (0.05, 0.33, 0.5), is weak: its Kane energy 2|p|²/m is 0.18 eV, as a mean over polarisations. The first transition at that point whose mean Kane energy is 1 eV or more lies 0.32 eV higher.", "Some polarisation reaches 1 per μm at 3.87 eV, and at 4.14 eV all of them do, a spread of 0.27 eV.", "Up to 11 eV, the mean ε₂, smoothed, has peaks of 5.6 at 6.1 eV, 5.3 at 6.6 eV and 5.8 at 8.1 eV.", "Spin–orbit coupling, which is left out, narrows the least direct gap by 0.16 eV, and may move the onsets by as much."]}, "run_times": {"this_property": ["HSE06 single point with band energies (14 atoms, 25 k-points, bands at 5 k-points): 65 s on 16 vCPUs (AMD EPYC).", "r²SCAN+rVV10 single point with independent-particle optics, 2 runs (14 atoms, 80 k-points): 22 s (1 k-point for the optics, 35 empty bands) and 7.3 min (60 empty bands) on 4 vCPUs (AMD EPYC).", "Together these used 48 vCPU-minutes."]}}